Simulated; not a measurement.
{"formula": "CsYPuI6", "space_group": "P312", "property": "orbital make-up of the electronic states", "method": {"name": "r²SCAN+U (U = 1 eV on Pu), with Löwdin's projections of the states", "program": "dft", "known_error": "We haven't tested it with a U on an f shell, and without a U another choice of orbitals often changes a share by 10 to 60% of itself, and typically moves a centre by 0.1 eV, or by 0.3 for an early metal's d and 0.7 for a metal's p."}, "notes": ["The DFT code projects the states on free atoms' orbitals, made orthogonal by Löwdin's method, and our own script averages over energy, so counts and shares are approximate.", "A shell's centre is the mean energy of the middle 80% of its filled states, over all its element's atoms, and its marks are the means around their 10% and 90% points. Its count includes its share of the bonds, so a formally empty shell has one too.", "Energies are from the valence-band top, and states are counted down to −12 eV, or −17 for Cs 5p, Y 4d, Pu 6d and I 5p. A shell may have gaps between its marks, so its centre is a mean and needn't be a level. Weight in a distant band can pull a mark far out, and the centre too.", "The U lowers the filled states of the shell that it acts on and raises the empty ones, so these figures depend on its size.", "In reality the 5f states of Pu are much changed by spin–orbit coupling and by correlation, which are left out, so their figures are only a rough guide.", "The shares of the highest filled and the lowest empty state are means over any states that are degenerate with them. Those within 0.3 eV can differ, since a flatter band nearby can outweigh that state.", "The rest of the states lies in shells that aren't named, such as most elements' outer s, or in no orbital, as between the atoms. Most metals' empty p shells aren't projected on, so their neighbours' counts and shares take in part of that weight.", "The empty d shell of Cs isn't projected on, so the other atoms' shares take in part of that weight.", "The d shells of Y and Pu are wide enough to take in part of the neighbours' states, so their weight in the filled states can be too high.", "These states are calculated without spin–orbit coupling, which would split Cs 5p and I 5p.", "The remaining notes are on the crystal's structure and ground state.", "The ground state's two gaps alone don't show whether spin–orbit coupling has inverted the bands.", "With spin–orbit coupling a gap in r²SCAN+U is usually too narrow, unless the bands are inverted, so it needn't be nearer the real one than the gap without.", "r²SCAN+U can choose the wrong magnetic order, or give one to a crystal that really has none."], "caution": "The crystal's structure or ground state is in some doubt; see the notes after the results.", "values": {"filled_shells": {"Cs 5p": {"electrons_per_atom": 6.0, "centre_eV": -10.26, "lower_mark_eV": -10.3, "upper_mark_eV": -10.2}, "Y 4d": {"electrons_per_atom": 1.7, "centre_eV": null, "lower_mark_eV": null, "upper_mark_eV": -3.1}, "Pu 6d": {"electrons_per_atom": 1.5, "centre_eV": null, "lower_mark_eV": null, "upper_mark_eV": -3.5}, "Pu 5f": {"electrons_per_atom": 5.9, "centre_eV": -0.42, "lower_mark_eV": -1.0, "upper_mark_eV": 0.0}, "I 5p": {"electrons_per_atom": 5.4, "centre_eV": -3.99, "lower_mark_eV": -4.9, "upper_mark_eV": -3.3}}, "shares_within_0.3_eV_of_the_valence_band_top_percent": {"Pu 5f": 93, "I 5p": 3, "Y 4d": 3, "the rest": 1}, "shares_within_0.3_eV_of_the_conduction_band_bottom_percent": {"Y 4d": 73, "I 5p": 9, "Pu 6d": 8, "Pu 5f": 2, "the rest": 8}, "shares_of_the_highest_filled_state_percent": {"Pu 5f": 93, "I 5p": 5, "Y 4d": 1, "the rest": 1}, "shares_of_the_lowest_empty_state_percent": {"Y 4d": 69, "Pu 6d": 12, "I 5p": 8, "Pu 5f": 2, "the rest": 8}, "other_spins_edge_below_the_valence_band_top_eV": 3.13, "other_spins_edge_above_the_conduction_band_bottom_eV": 0.15, "top_and_bottom_have_opposite_spins": false}, "structure": {"cell": {"a": 8.048, "c": 8.672}, "sites": [["Cs", "1a", 0, 0, 0], ["Y", "1d", "1/3", "2/3", 0.5], ["Pu", "1f", "2/3", "1/3", 0.5], ["I", "6l", 0.0176, 0.3723, 0.2922]], "relaxed_in": "r²SCAN+U (U = 1 eV on Pu)", "starting_structure": "a calculated one from the Alexandria database"}, "ground_state": {"method": "r²SCAN+U", "program": "dft", "energy_above_hull_meV_per_atom": 16, "magnetic_order": "ferromagnetic", "kind_of_order_is_decided_in_this_method": false}, "notes_on_the_results": {"notes": ["Part of Y 4d lies far down, among the s bands, which pull its lower mark down to −11.8 eV, and can pull its centre too, which comes out at −4.89 eV, so neither is given as a value.", "Part of Pu 6d lies far down, among the s bands, which pull its lower mark down to −14.1 eV, and can pull its centre too, which comes out at −5.99 eV, so neither is given as a value.", "The highest energy at which Cs 5p holds most of the states is −10.24 eV, and the next band begins 4.80 eV above that.", "The remaining notes are on the crystal's structure and ground state.", "The ground state's moments on plutonium are the spins alone, without the orbital moments that spin–orbit coupling brings. The real moments on plutonium, and their order, may be quite different, or they may vanish.", "The magnetic order is undecided, since the lowest states are too close to rank with confidence. The spins lie 8.0 Å or more apart and hardly couple, so they would be paramagnetic at all but the lowest temperatures.", "The electrons with a U may settle in several states, and this is the lowest that a search found in this cell."]}, "run_times": {"this_property": ["r²SCAN+U single point with density of states (9 atoms, 100 k-points, 448-point k-mesh for the density of states, spin-polarised): 1.8 min on 16 vCPUs (Intel Xeon)."]}}